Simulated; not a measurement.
{"formula": "C10H12S4", "space_group": "P-1", "property": "effective masses", "method": {"name": "r²SCAN+rVV10 without spin–orbit coupling or phonons, as the bare bands' conductivity masses, averaged over each edge's carriers at 300 K", "program": "The DFT code and BoltzTraP2 26.3.1", "known_error": "We have no test on crystals of molecules or on bands as narrow as its electrons', whose masses depend strongly on the functional, and whose real carriers often hop as small polarons."}, "notes": ["A carrier's mass is the harmonic mean over directions.", "The distance to the next band is the least at one k-point, among the states within 0.1 eV of the edge.", "Coordinates of k are in the reciprocal axes of the conventional cell."], "caution": "The crystal's structure or ground state is in some doubt; see the notes after the results.", "values": {"electron_mass_mₑ": 3.5, "electron_masses_by_direction_mₑ": {"at 13° from [111]": 2.0, "at 9° from [1−11]": 3.1, "at 9° from [10−1]": 39}, "electron_density_of_states_mass_mₑ": 5.6, "effective_density_of_conduction_states_at_300_K_per_cm3": 3.4e+20, "conduction_bottom_at": "Γ", "distance_to_the_next_conduction_band_eV": 0.67, "hole_mass_mₑ": 1.7, "hole_masses_by_direction_mₑ": {"at 20° from the normal to the bc plane": 1.0, "at 20° from [1−10]": 1.5, "at 7° from c": 7.9}, "hole_density_of_states_mass_mₑ": 2.9, "effective_density_of_valence_states_at_300_K_per_cm3": 1.2e+20, "valence_top_at": "zone-boundary point k = (0, 0.5, −0.5)", "distance_to_the_next_valence_band_eV": 1.62}, "structure": {"cell": {"a": 5.945, "b": 6.604, "c": 7.619, "alpha": 106.43, "beta": 102.83, "gamma": 97.73}, "sites": [["C", "2i", 0.0064, 0.0695, 0.2575], ["C", "2i", 0.0444, 0.1428, 0.7671], ["C", "2i", 0.1569, 0.7988, 0.8098], ["C", "2i", 0.2726, 0.2984, 0.8735], ["C", "2i", 0.3935, 0.9908, 0.4401], ["H", "2i", 0.1126, 0.749, 0.9255], ["H", "2i", 0.1489, 0.6537, 0.6935], ["H", "2i", 0.2541, 0.4189, 0.9992], ["H", "2i", 0.3385, 0.8901, 0.8604], ["H", "2i", 0.3345, 0.3847, 0.7844], ["H", "2i", 0.4085, 0.2158, 0.9213], ["S", "2i", 0.1862, 0.7462, 0.3299], ["S", "2i", 0.2972, 0.2095, 0.3818]], "relaxed_in": "r²SCAN+rVV10", "starting_structure": "a measured one from the Crystallography Open Database"}, "ground_state": {"method": "r²SCAN+rVV10", "program": "dft", "energy_above_hull_meV_per_atom": 149, "magnetic_order": "none"}, "notes_on_the_results": {"notes": ["The remaining notes are on the crystal's structure and ground state.", "Its volume ends 5% smaller than in the measured structure from which it began. The calculation leaves out thermal and zero-point expansion.", "In our tests on crystals of molecules, so narrow a gap in r²SCAN+rVV10 was typically 25 to 40% narrower than HSE06's, which may itself be too narrow."]}, "run_times": {"this_property": ["r²SCAN+rVV10 single point with band energies, 6 runs (26 atoms, 45 k-points): from 6 s (bands at 1 k-point) to 15 s (bands at 320 k-points) on 16 vCPUs (AMD EPYC), summing to 61 s.", "BoltzTraP2, band interpolation and Boltzmann transport (26 atoms, 2 bands, 644 irreducible k-points): 9 s on 4 vCPUs (AMD EPYC).", "Together these used 17 vCPU-minutes."]}}